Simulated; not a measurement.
{"formula": "AgMnIn4S8", "space_group": "R3m", "property": "orbital make-up of the electronic states", "method": {"name": "r²SCAN, with Löwdin's projections of the states", "program": "our DFT code", "known_error": "In our tests on 61 crystals, our DFT code and VASP agreed within 0.05 eV on a centre and 1 point on a share nine times in ten, but another choice of orbitals often changes a share by 10 to 60% of itself, and typically moves a centre by 0.1 eV, or by 0.3 for an early metal's d and 0.7 for a metal's p."}, "notes": ["Our DFT code projects the states on free atoms' orbitals, made orthogonal by Löwdin's method, and our own script averages over energy, so counts and shares are approximate.", "A shell's centre is the mean energy of the middle 80% of its filled states, over all its element's atoms, and its marks are the means around their 10% and 90% points. Its count includes its share of the bonds, so a formally empty shell has one too.", "Energies are from the Fermi level, and states are counted down to −12 eV, or −17 for In 5s, In 5p and S 3p. A shell may have gaps between its marks, so its centre is a mean and needn't be a level. Weight in a distant band can pull a mark far out, and the centre too.", "Densities of states are of both spins, and are converged to about 5%, except beside narrow peaks and in dips. Those at the Fermi level are averaged over about 0.1 eV, so beside a steep edge they take in its tail.", "The rest of the states lies in shells that aren't named, such as most elements' outer s, or in no orbital, as between the atoms. Most metals' empty p shells aren't projected on, so their neighbours' counts and shares take in part of that weight.", "These states are calculated without spin–orbit coupling, which would split In 5p.", "The remaining notes are on the crystal's structure and ground state.", "Without a U, r²SCAN can turn an insulating sulfide or selenide with moments into a metal, as r²SCAN did GaV₄S₈ in our tests, though most such metals had no gap in HSE06 either.", "r²SCAN can give a metal moments that are too large, or that the real one lacks, and can choose the wrong order."], "caution": "The crystal's structure or ground state is in some doubt; see the notes after the results.", "structure": {"cell": {"a": 7.628, "c": 18.514}, "sites": [["Ag", "3a", 0, 0, 0], ["Mn", "3a", 0, 0, 0.3742], ["In", "3a", 0, 0, 0.7569], ["In", "9b", 0.16, 0.84, 0.2146], ["S", "3a", 0, 0, 0.1364], ["S", "3a", 0, 0, 0.6211], ["S", "9b", 0.1517, 0.8483, 0.4628], ["S", "9b", 0.1815, 0.8185, 0.9656]], "relaxed_in": "r²SCAN", "starting_structure": "a calculated one from the Alexandria database"}, "values": {"filled_shells": {"Ag 4d": {"electrons_per_atom": 9.7, "centre_eV": -3.53, "lower_mark_eV": -4.8, "upper_mark_eV": -1.5}, "Mn 3d": {"electrons_per_atom": 5.2, "centre_eV": -3.47, "lower_mark_eV": -4.7, "upper_mark_eV": -1.6}, "In 5s": {"electrons_per_atom": 0.9, "centre_eV": -6.81, "lower_mark_eV": -13.5, "upper_mark_eV": -3.9}, "In 5p": {"electrons_per_atom": 1.5, "centre_eV": null, "lower_mark_eV": null, "upper_mark_eV": -2.3}, "S 3p": {"electrons_per_atom": 4.7, "centre_eV": -3.14, "lower_mark_eV": -5.8, "upper_mark_eV": -1.2}}, "states_at_the_fermi_level_per_eV_per_atom": 0.2, "mean_states_per_eV_per_atom_in_ranges_from_the_fermi_level": {"−1.5 to 0 eV": 0.38, "−0.3 to 0 eV": 0.11, "0 to 0.3 eV": 0.24, "0 to 1.5 eV": 0.099}, "shares_at_the_fermi_level_percent": {"S 3p": 65, "Mn 3d": 23, "Ag 4d": 6, "In 5p": 2, "In 5s": 1, "the rest": 4}, "states_at_the_fermi_level_per_eV_per_atom_of_its_element": {"Ag 4d": 0.16, "Mn 3d": 0.66, "In 5s": 0.005, "In 5p": 0.012, "S 3p": 0.23}}, "ground_state": {"method": "r²SCAN", "program": "our DFT code", "energy_above_hull_meV_per_atom": 23, "magnetic_order": "ferromagnetic"}, "notes_on_the_results": {"notes": ["Part of In 5p lies far down, among the s bands, which pull its lower mark down to −13.5 eV, and can pull its centre too, which comes out at −6.76 eV, so neither is given as a value.", "Within 1.5 eV of the Fermi level the density of states, per eV and atom and averaged over about 0.1 eV, is highest (0.69) at −0.80 eV. Within 1.5 eV of the Fermi level it is lowest (0.003) at +0.45 eV.", "The remaining notes are on the crystal's structure and ground state.", "The Mn ions lie on a symmetry axis and, by a rough count from the net moment, may have their d level partly filled. Uniform strains that split it led to no clearly lower state, but no run started from a Jahn–Teller distortion that alternates from ion to ion. So r²SCAN could have missed a gap that needs such a distortion, or an order of the orbitals or charges."]}, "run_times": {"this_property": ["Our DFT code, r²SCAN single point with density of states (14 atoms, 6×6×6 k-mesh, 11×11×11 k-mesh for the density of states, spin-polarised): 1.7 min on 16 vCPUs (AMD EPYC)."]}}